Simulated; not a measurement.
{"formula": "NdPt2", "space_group": "Fd-3m", "property": "relaxed structure and ground state", "method": {"name": "RPBE", "program": "our DFT code", "in_general": "The crystal is relaxed with density functional theory in our DFT code, a plane-wave PAW code, using RPBE, a GGA functional, with spin. DFT starts from a learned potential's guess (PET-MAD or PET-OMat) where that lies near the starting structure, and from the starting structure too where the guess goes far. A few collinear magnetic orders are tried wherever a moment survives, and the relaxation keeps the starting symmetry unless such an order lowers it. All this is at 0 K, for perfectly ordered crystals, without zero-point energy, spin–orbit coupling, a Hubbard U or long-range dispersion forces.", "caveats": ["Holding 4f in the core can leave false steps in formation energy against La and Lu, which keep it in the valence. We haven't measured them in RPBE. A frozen 4f shell overstates the lanthanides' contraction. In our r²SCAN tests against measured cells, insulators' volumes were typically 2% too large with Pr or Nd and 1 to 2% too small with Dy to Tm, against 0.5% too large with Y, La or Lu.", "Our PAW files hold the 4f electrons of Nd in the core, as those of a trivalent ion, so its 4f moments and levels are left out unless a method treats that shell by name."]}, "notes": ["Nd is calculated as trivalent, with its 4f electrons held in the core, so their moment and levels are left out. Its PAW file is pslibrary's, regenerated by Quantum ESPRESSO 7.5's atomic code with an added f projector that was set by agreement with VASP.", "Holding 4f in the core can leave false steps in formation energy against La and Lu, which keep it in the valence. We haven't measured them in RPBE. A frozen 4f shell overstates the lanthanides' contraction. In our r²SCAN tests against measured cells, insulators' volumes were typically 2% too large with Pr or Nd and 1 to 2% too small with Dy to Tm, against 0.5% too large with Y, La or Lu."], "values": {"volume_Å3_per_atom": 20.24, "density_g_per_cm3": 14.62, "formation_energy_eV_per_atom": -1.024, "band_gap_eV": 0.0, "magnetic_order_without_4f_moments": "none"}, "structure": {"origin_choice": 2, "cell": {"a": 7.861}, "sites": [["Nd", "8a", 0.125, 0.125, 0.125], ["Pt", "16d", 0.5, 0.5, 0.5]], "relaxed_in": "RPBE", "starting_structure": "a measured one from the Crystallography Open Database", "before_relaxation": {"space_group": "Fd-3m", "origin_choice": 2, "cell": {"a": 7.694}, "sites": [["Nd", "8a", 0.125, 0.125, 0.125], ["Pt", "16d", 0.5, 0.5, 0.5]]}}, "measured": ["Measured at an unlisted temperature: a = 7.694 Å (Compton and Matthias, Acta Crystallographica 12, 651, 1959; COD 2310887). The relaxed volume is 6.7% larger."], "notes_on_the_results": {"notes": ["Relaxed NdPt₂: space group Fd-3m, 6 atoms in the primitive cell, 20.24 Å³ per atom, 14.62 g/cm³", "Neighbours: Nd has 12 Pt at 3.26 Å and 4 Nd at 3.40 Å. Pt has 6 Pt at 2.78 Å and 6 Nd at 3.26 Å [icosahedron].", "Formation energy: −1.024 eV per atom, from double hcp Nd (space group P6_3/mmc) and fcc Pt (space group Fm-3m).", "Magnetism: no moments. No lower state came from starting with parallel spins. Nd's 4f moment is left out, since its 4f electrons are held in the core.", "Band gap (RPBE): none, so it is a metal. The density of states at the Fermi level, averaged over about 0.1 eV, is 0.32 per eV per atom."]}, "run_times": {"this_calculation": ["The learned potential PET-OMat, first guess at the structure, which DFT may not use (6 atoms): 8 s on 4 vCPUs (Intel Xeon).", "Our DFT code, RPBE single point, 5 runs (6 atoms): from 2 s (7×7×7 k-mesh, light settings) to 6 s (7×7×7 k-mesh, spin-polarised, light settings) on 4 vCPUs (AMD EPYC), summing to 20 s.", "Our DFT code, RPBE relaxation (6 atoms, 7×7×7 k-mesh, 6 steps): 11 s on 4 vCPUs (AMD EPYC).", "Our DFT code, RPBE single point with band energies (6 atoms, 7×7×7 k-mesh, bands at 72 k-points): 5 s on 4 vCPUs (AMD EPYC).", "Together these used 2.9 vCPU-minutes."]}}